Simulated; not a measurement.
{"material": "amorphous SiO₂/largely crystalline HfO₂ with an oxide layer of 75% La and 25% Ac", "family": "dipole layers between amorphous silica and largely crystalline hafnia", "design": {"dopant": "Ac", "codopant": "La", "share": 75}, "added_cations_1e14_per_cm2": {"Ac": 1.81, "La": 5.44}, "method": "Learned potentials made this structure. NEP89 quenched the two films, and PET-MAD relaxed them, and then, with every mass set to 25 u, melted the middle of the stack at 5000 K, held it at 3200 K for 4.5 ps, cooled it to 1400 K in 9 ps and then to 100 K, and relaxed it. r²SCAN at 500 eV (PAW, Γ point, dipole correction) then relaxed it for up to 12 steps, towards 0.12 eV/Å. Atoms tagged 0 stayed where the potentials put them, and those tagged 2 moved as one body. The undoped stacks' and crystalline oxides' values were calculated beforehand in the DFT code, with the same PAW files. A threshold shift is the vacuum step of a blank, which is the same stack with a layer of HfO₂, less this stack's.", "check_against_measurements": "This method missed its check: for six elements, differences between mean shifts were 0.32 V off, where 0.25 was allowed and predicting no change gives 0.44. That supports a large change's direction, and not its size. The other quantities are unchecked. No measured shift was compared for Ac.", "limits": "There is no silicon channel, gate metal or fixed charge, and the layer was put at the interface by hand. The potentials have no explicit long-range electrostatics. PET-MAD's energies favour large dipoles more than r²SCAN's do, so it probably exaggerates differences between layers. The slab's free faces can set its gap. The melt's height is fixed by an assumed volume for each oxide, which the added thickness mostly repeats.", "note": "This is one small glass. Its step scatters from glass to glass by 0.6 to 1.2 V, depending on the layer, so only the mean of many is a prediction. A state's shares are as the DFT code divides it among the atoms, and another division would give other shares.", "zero_of_the_shifts": "The blank only adds HfO₂ to HfO₂, which should shift nothing, yet its vacuum step lies 0.26 ± 0.05 V from that of the stack with no layer, for an unknown cause. So the zero of these shifts is unsure by about that much, and those from the blank were mostly more negative than the measured ones.", "threshold_shift_of_all_cells_V": {"mean": -0.598, "standard_error": 0.068, "cells": 128, "mean_from_the_stack_with_no_layer": -0.333}, "r2SCAN": {"vacuum_step_hafnia_less_silica_eV": -1.195, "slab_gap_eV": 4.005, "highest_filled_state_shares": {"O": 0.92, "Si": 0.02, "Hf": 0.01, "La": 0.01, "Ac": 0.04}, "lowest_empty_state_shares": {"O": 0.52, "Si": 0.0, "Hf": 0.47, "La": 0.0, "Ac": 0.0}, "threshold_shift_V": -0.48, "largest_force_left_eV_per_angstrom": 0.094, "dopants": {"Ac": {"effective_coordination_number": 5.55, "oxygen_bond_angstrom": 2.526, "share_of_its_oxygens_on_Si": 0.9, "share_of_its_oxygens_on_Hf": 0.2}, "La": {"effective_coordination_number": 6.51, "oxygen_bond_angstrom": 2.471, "share_of_its_oxygens_on_Si": 0.45, "share_of_its_oxygens_on_Hf": 0.66}}, "Si_O_Si_bridges": 39, "oxygens_on_one_Si": 18, "O_O_bonds": 0}, "structure_from_the_learned_potentials": {"cell_angstrom": [10.5, 10.5, 30.0], "elements": "O O O Si O O O Si Si Si O O O O Si O O O O O O O O O O Si Si O O O Si Si O Si O O Si O O O Si Si Si O Si O O Si O O O O O O O O Si O Si O O Si Si O Si O Si Si O Si O O O Hf O O Hf O O Hf O O O Hf O O Hf Hf Hf O O Hf Hf O O O Hf Hf O O O O O O O Hf O Hf Hf Hf O O O O O O O Hf O O Hf O O Hf O Hf O O O Hf Hf O Hf O O O O O O O O Hf Hf O La O O O O O La O O O La La O O Ac Ac La O La O", "tags": "10011101101011011000001010011010111000100000101001110010001011000011011122122111111212222111221121222212211112121222111122112111111121211222212111111111111111111111", "positions_angstrom": [[7.351, 0.801, 12.144], [8.244, 7.063, 5.324], [1.873, 1.411, 7.144], [4.812, 2.119, 19.322], [6.414, 3.613, 15.765], [2.233, 6.309, 10.376], [1.326, 9.439, 7.413], [6.396, 4.157, 10.532], [10.076, 2.82, 9.764], [7.905, 9.722, 8.62], [7.736, 5.799, 17.083], [9.821, 8.393, 6.603], [6.484, 8.782, 12.273], [8.792, 2.536, 13.359], [4.308, 3.884, 6.533], [2.927, 1.732, 12.221], [6.18, 2.804, 9.623], [9.495, 9.501, 8.95], [7.973, 9.884, 5.409], [5.726, 4.216, 5.81], [7.394, 2.097, 5.677], [3.8, 10.243, 7.638], [0.719, 1.391, 15.535], [7.485, 3.846, 7.726], [7.209, 5.342, 9.752], [7.238, 3.66, 6.113], [0.405, 1.994, 6.893], [0.919, 2.767, 10.71], [7.117, 3.661, 11.894], [1.698, 5.361, 7.88], [6.582, 8.187, 13.782], [2.68, 9.256, 8.261], [4.719, 4.294, 10.686], [4.016, 0.708, 12.901], [8.902, 2.099, 10.62], [7.784, 0.582, 7.739], [1.443, 4.853, 6.349], [3.001, 4.612, 5.839], [5.07, 2.944, 17.947], [8.394, 4.509, 5.335], [8.338, 4.94, 8.584], [3.43, 1.327, 7.533], [1.965, 6.646, 8.819], [0.536, 7.417, 8.876], [6.414, 10.146, 11.435], [4.382, 4.26, 8.137], [9.548, 4.333, 9.509], [0.031, 8.687, 8.005], [7.431, 8.528, 7.581], [2.361, 9.685, 9.762], [5.182, 8.573, 14.661], [4.891, 0.19, 11.598], [0.649, 3.451, 6.256], [0.347, 5.81, 5.546], [6.968, 9.851, 9.933], [4.195, 2.248, 6.446], [9.213, 5.822, 5.861], [9.158, 5.789, 7.488], [10.174, 7.675, 13.895], [9.852, 1.128, 6.013], [3.113, 9.897, 13.513], [1.313, 2.077, 12.195], [8.248, 0.815, 6.185], [3.086, 7.684, 8.2], [8.273, 8.459, 6.166], [10.147, 2.132, 8.288], [3.642, 8.41, 14.105], [4.62, 3.224, 9.346], [3.798, 1.894, 9.005], [8.054, 2.266, 11.981], [0.073, 8.803, 15.066], [6.599, 6.602, 13.783], [9.175, 0.98, 22.4], [5.252, 9.817, 23.1], [9.16, 5.893, 19.513], [3.978, 2.674, 24.298], [5.451, 6.138, 22.788], [5.525, 9.229, 20.953], [9.617, 7.845, 21.863], [0.866, 3.386, 15.458], [9.166, 3.053, 18.71], [1.519, 6.167, 20.873], [1.085, 1.044, 18.342], [2.871, 7.7, 24.044], [2.946, 4.928, 18.944], [1.083, 4.35, 22.605], [5.345, 2.604, 22.758], [7.805, 0.938, 23.936], [0.414, 6.346, 22.588], [3.318, 2.325, 19.922], [4.587, 6.039, 16.814], [7.816, 3.026, 20.234], [2.631, 4.353, 23.907], [3.432, 9.655, 24.493], [8.843, 3.616, 21.94], [6.894, 4.557, 19.263], [0.013, 2.548, 22.865], [6.595, 9.757, 19.296], [6.05, 8.086, 23.589], [6.9, 5.925, 24.285], [3.837, 4.257, 22.262], [6.366, 4.323, 22.381], [5.534, 7.834, 18.834], [8.765, 9.458, 23.898], [1.177, 8.295, 23.135], [2.372, 5.743, 17.214], [10.027, 9.509, 17.763], [2.371, 4.2, 20.651], [9.642, 4.876, 17.762], [8.026, 7.559, 23.459], [0.418, 6.54, 17.493], [9.174, 2.607, 24.417], [2.993, 7.715, 18.209], [1.5, 2.683, 24.47], [1.602, 6.109, 24.349], [1.155, 0.691, 22.929], [3.932, 10.105, 16.663], [4.007, 7.944, 20.239], [1.014, 4.051, 17.418], [5.135, 6.263, 20.724], [10.262, 9.788, 22.336], [3.905, 7.727, 22.386], [1.032, 2.587, 20.924], [5.967, 4.685, 17.312], [6.189, 10.494, 24.675], [7.145, 6.55, 19.858], [7.346, 6.738, 21.796], [5.131, 0.616, 18.859], [9.56, 4.078, 15.793], [4.608, 8.241, 16.958], [9.467, 0.969, 18.095], [6.454, 9.384, 17.209], [7.937, 4.251, 23.783], [2.673, 9.499, 20.251], [6.468, 0.876, 22.371], [2.304, 4.845, 15.335], [0.874, 6.833, 13.183], [6.699, 2.69, 24.266], [9.33, 5.983, 23.795], [3.855, 0.878, 22.422], [4.056, 5.966, 24.307], [1.814, 0.802, 20.126], [2.73, 1.074, 24.068], [8.4, 0.931, 16.466], [1.662, 9.941, 16.506], [7.921, 0.925, 19.471], [1.154, 3.279, 13.298], [2.917, 7.941, 15.476], [3.503, 7.478, 12.829], [4.9, 1.267, 14.09], [7.853, 4.749, 14.327], [9.179, 6.69, 14.669], [0.07, 10.185, 20.449], [5.81, 2.546, 20.544], [8.519, 8.131, 16.568], [0.119, 7.861, 19.483], [7.637, 9.102, 14.608], [8.064, 8.316, 19.316], [1.387, 8.868, 11.615], [2.585, 5.333, 12.575], [5.818, 1.096, 16.221], [9.694, 8.693, 12.707], [9.36, 0.302, 14.146], [0.527, 0.699, 12.409]]}, "structure_after_r2SCAN": {"cell_angstrom": [10.5, 10.5, 30.0], "elements": "O O O Si O O O Si Si Si O O O O Si O O O O O O O O O O Si Si O O O Si Si O Si O O Si O O O Si Si Si O Si O O Si O O O O O O O O Si O Si O O Si Si O Si O Si Si O Si O O O Hf O O Hf O O Hf O O O Hf O O Hf Hf Hf O O Hf Hf O O O Hf Hf O O O O O O O Hf O Hf Hf Hf O O O O O O O Hf O O Hf O O Hf O Hf O O O Hf Hf O Hf O O O O O O O O Hf Hf O La O O O O O La O O O La La O O Ac Ac La O La O", "tags": "10011101101011011000001010011010111000100000101001110010001011000011011122122111111212222111221121222212211112121222111122112111111121211222212111111111111111111111", "positions_angstrom": [[7.364, 0.711, 12.105], [8.244, 7.063, 5.324], [1.873, 1.411, 7.144], [5.023, 1.865, 19.144], [6.623, 3.417, 15.622], [2.262, 6.278, 10.35], [1.326, 9.439, 7.413], [6.432, 4.098, 10.524], [10.091, 2.801, 9.756], [7.905, 9.722, 8.62], [7.907, 5.599, 16.984], [9.821, 8.393, 6.603], [6.616, 8.656, 12.154], [8.869, 2.394, 13.298], [4.308, 3.884, 6.533], [2.997, 1.649, 12.172], [6.204, 2.774, 9.575], [9.495, 9.501, 8.95], [7.973, 9.884, 5.409], [5.726, 4.216, 5.81], [7.394, 2.097, 5.677], [3.8, 10.243, 7.638], [0.881, 1.194, 15.408], [7.485, 3.846, 7.726], [7.216, 5.314, 9.762], [7.238, 3.66, 6.113], [0.405, 1.994, 6.893], [0.959, 2.71, 10.654], [7.156, 3.557, 11.867], [1.698, 5.361, 7.88], [6.744, 8.045, 13.65], [2.68, 9.256, 8.261], [4.753, 4.237, 10.693], [4.054, 0.609, 12.875], [8.922, 2.037, 10.575], [7.784, 0.582, 7.739], [1.443, 4.853, 6.349], [3.001, 4.612, 5.839], [5.293, 2.692, 17.777], [8.394, 4.509, 5.335], [8.338, 4.94, 8.584], [3.43, 1.327, 7.533], [1.965, 6.646, 8.819], [0.536, 7.417, 8.876], [6.438, 10.053, 11.401], [4.382, 4.26, 8.137], [9.547, 4.316, 9.512], [0.031, 8.687, 8.005], [7.431, 8.528, 7.581], [2.368, 9.737, 9.735], [5.342, 8.436, 14.513], [4.912, 0.045, 11.591], [0.649, 3.451, 6.256], [0.347, 5.81, 5.546], [6.938, 9.831, 9.886], [4.195, 2.248, 6.446], [9.213, 5.822, 5.861], [9.158, 5.789, 7.488], [10.333, 7.498, 13.81], [9.852, 1.128, 6.013], [3.202, 9.786, 13.52], [1.375, 1.964, 12.103], [8.248, 0.815, 6.185], [3.086, 7.684, 8.2], [8.273, 8.459, 6.166], [10.147, 2.132, 8.288], [3.792, 8.273, 13.98], [4.646, 3.206, 9.329], [3.798, 1.894, 9.005], [8.089, 2.157, 11.941], [0.241, 8.647, 14.949], [6.79, 6.462, 13.641], [9.369, 0.685, 22.19], [5.446, 9.522, 22.891], [9.385, 5.652, 19.36], [4.172, 2.379, 24.089], [5.645, 5.843, 22.578], [5.703, 8.945, 20.766], [9.826, 7.563, 21.648], [1.076, 3.174, 15.352], [9.41, 2.801, 18.552], [1.755, 5.89, 20.682], [1.342, 0.788, 18.193], [3.065, 7.405, 23.835], [3.252, 4.667, 18.773], [1.277, 4.055, 22.396], [5.539, 2.309, 22.548], [7.999, 0.643, 23.726], [0.607, 6.052, 22.378], [3.53, 2.063, 19.74], [4.798, 5.82, 16.619], [8.035, 2.755, 20.038], [2.825, 4.058, 23.698], [3.626, 9.36, 24.284], [9.052, 3.336, 21.74], [7.124, 4.281, 19.089], [0.206, 2.254, 22.655], [6.789, 9.504, 19.135], [6.244, 7.791, 23.38], [7.094, 5.63, 24.076], [4.031, 3.962, 22.053], [6.559, 4.028, 22.171], [5.724, 7.592, 18.655], [8.959, 9.164, 23.689], [1.37, 8.0, 22.926], [2.606, 5.507, 17.069], [10.258, 9.277, 17.623], [2.577, 3.917, 20.436], [9.864, 4.659, 17.616], [8.22, 7.264, 23.25], [0.634, 6.296, 17.336], [9.368, 2.312, 24.208], [3.18, 7.439, 18.042], [1.694, 2.388, 24.26], [1.795, 5.814, 24.139], [1.349, 0.396, 22.72], [4.131, 9.878, 16.552], [4.191, 7.629, 20.04], [1.244, 3.818, 17.315], [5.36, 5.977, 20.515], [10.456, 9.493, 22.127], [4.098, 7.432, 22.177], [1.238, 2.287, 20.739], [6.156, 4.463, 17.157], [6.382, 10.2, 24.466], [7.368, 6.294, 19.649], [7.564, 6.436, 21.588], [5.331, 0.359, 18.696], [9.783, 3.898, 15.669], [4.799, 8.015, 16.793], [9.704, 0.736, 17.944], [6.642, 9.15, 17.062], [8.131, 3.956, 23.574], [2.826, 9.166, 20.086], [6.662, 0.581, 22.162], [2.548, 4.606, 15.203], [1.039, 6.651, 13.151], [6.892, 2.395, 24.056], [9.524, 5.688, 23.586], [4.048, 0.583, 22.212], [4.25, 5.671, 24.097], [2.05, 0.513, 19.97], [2.924, 0.779, 23.859], [8.603, 0.665, 16.346], [1.869, 9.748, 16.328], [8.127, 0.67, 19.282], [1.203, 3.154, 13.216], [3.106, 7.728, 15.342], [3.652, 7.398, 12.672], [4.951, 1.216, 14.028], [8.055, 4.605, 14.23], [9.342, 6.53, 14.615], [0.274, 9.946, 20.259], [6.025, 2.278, 20.356], [8.701, 7.961, 16.456], [0.387, 7.631, 19.3], [7.78, 8.96, 14.492], [8.266, 8.076, 19.134], [1.534, 8.669, 11.547], [2.767, 5.161, 12.561], [6.011, 0.865, 16.076], [9.817, 8.489, 12.622], [9.517, 0.126, 14.012], [0.611, 0.577, 12.29]]}, "run_times": ["melt and quench of 2 cells with the learned potential PET-MAD, 64 runs (164 atoms): 1,995 to 6,386 s each on 4 vCPUs (AMD EPYC, Intel Xeon).", "r²SCAN relaxation, 128 runs (164 atoms): 280 to 3,078 s each on 16 vCPUs (AMD EPYC, Intel Xeon).", "HSE06 single point, 4 runs (164 atoms): 790 to 1,304 s each on 16 vCPUs (AMD EPYC, Intel Xeon)."]}